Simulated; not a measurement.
{"formula": "C10H15CaNO9P2", "space_group": "P-1", "property": "surface energy and band edges", "of": {"face": "(0 0 1)", "termination": "H, with O at 0.52 Å beneath it as cut"}, "method": {"name": "r²SCAN+rVV10 on a slab, with HSE06 for the band edges that are marked so", "program": "dft", "known_error": "In our tests on ten faces, ionisation energies were on average 0.4 eV off in HSE06 and 0.8 in r²SCAN, and up to 1.1 and 1.7 too low (MgO), and seven faces' affinities 0.3 and 0.4 eV off on average, and up to 0.9 and 1.2; the surface energy is untested."}, "notes": ["The band edges are the crystal's own, and leave out the face's states in the gap.", "Layers, chains or molecules can stay where the learned potential left them, with forces under the limit, so the outer atoms' moves are unsure.", "The slab is bare and stoichiometric. A learned potential (PET-OMat) chose its cut and starting positions, from which r²SCAN+rVV10 relaxed it, with its middle held. A reconstruction may have been missed.", "The remaining notes are on the crystal's structure and ground state.", "The gap in r²SCAN+rVV10 is typically 20 to 30% too narrow, by our tests."], "values": {"surface_energy_J_per_m2": 0.4, "ionisation_energy_eV": 6.97, "electron_affinity_eV": 3.21, "ionisation_energy_hse06_eV": 7.46, "electron_affinity_hse06_eV": 2.84, "gap_at_face_eV": 3.57, "filled_surface_states_above_valence_top_eV": 0.19, "tensile_surface_stress_averaged_over_directions_N_per_m": 0.5, "outer_atoms_move_out_from_slab_middle_A": {"H": 0.26}}, "structure": {"cell": {"a": 6.956, "b": 7.912, "c": 13.991, "alpha": 99.38, "beta": 94.17, "gamma": 101.75}, "sites": [["Ca", "2i", 0.0899, 0.248, 0.3842], ["C", "2i", 0.0251, 0.7415, 0.953], ["C", "2i", 0.0265, 0.2061, 0.9539], ["C", "2i", 0.098, 0.7926, 0.1277], ["C", "2i", 0.1132, 0.2718, 0.135], ["C", "2i", 0.2054, 0.6934, 0.9423], ["C", "2i", 0.273, 0.7343, 0.1173], ["C", "2i", 0.3279, 0.6888, 0.0242], ["C", "2i", 0.3962, 0.7092, 0.2041], ["C", "2i", 0.4223, 0.1634, 0.6312], ["C", "2i", 0.43, 0.9726, 0.7586], ["P", "2i", 0.1742, 0.2043, 0.6426], ["P", "2i", 0.427, 0.7691, 0.6722], ["O", "2i", 0.038, 0.0468, 0.6657], ["O", "2i", 0.0586, 0.2764, 0.217], ["O", "2i", 0.1211, 0.2638, 0.5495], ["O", "2i", 0.1839, 0.5604, 0.4194], ["O", "2i", 0.1918, 0.3567, 0.7326], ["O", "2i", 0.2326, 0.7165, 0.6078], ["O", "2i", 0.2976, 0.2838, 0.1177], ["O", "2i", 0.3931, 0.1807, 0.3802], ["O", "2i", 0.4492, 0.6343, 0.7378], ["N", "2i", 0.4646, 0.8731, 0.2809], ["H", "2i", 0.0552, 0.8327, 0.1993], ["H", "2i", 0.0655, 0.6083, 0.4131], ["H", "2i", 0.1654, 0.1662, 0.946], ["H", "2i", 0.2456, 0.6552, 0.8698], ["H", "2i", 0.2875, 0.4713, 0.7292], ["H", "2i", 0.2301, 0.6081, 0.4888], ["H", "2i", 0.2827, 0.9904, 0.7726], ["H", "2i", 0.3134, 0.6122, 0.2418], ["H", "2i", 0.3427, 0.912, 0.3073], ["H", "2i", 0.4086, 0.0498, 0.5732], ["H", "2i", 0.3945, 0.3129, 0.1818], ["H", "2i", 0.4659, 0.6472, 0.0155], ["H", "2i", 0.4715, 0.3332, 0.8172], ["H", "2i", 0.4845, 0.724, 0.3908], ["H", "2i", 0.5152, 0.9708, 0.8269]], "relaxed_in": "r²SCAN+rVV10", "starting_structure": "a measured one from the Crystallography Open Database", "slab": {"atoms": 152, "thickness_A": 27.4, "surface_cell": {"a": 6.96, "b": 7.91, "gamma": 101.7}}}, "ground_state": {"method": "r²SCAN+rVV10", "program": "dft", "energy_above_hull_meV_per_atom": 156, "magnetic_order": "none"}, "notes_on_the_results": {"notes": ["The cut breaks 3.7 Ca–O (2.29 Å) bonds per nm², besides 3.7 H···O (1.74 Å) hydrogen bonds, for the two new faces together."]}, "run_times": {"this_property": ["The learned potential PET-OMat, first guess at the structure, which DFT may not use (76 atoms): 30 s on 4 vCPUs (Intel Xeon).", "The learned potential PET-OMat, screening and relaxations of candidate slabs, 5 runs: from 9 s (at most 128 atoms) to 28 min (at most 200 atoms, 10 faces) on 16 vCPUs (AMD EPYC), summing to 46 min.", "r²SCAN+rVV10 relaxation in a fixed cell, 8 runs (cell with vacuum): from 54 s (76 atoms, 9 k-points, 8 steps) to 4.5 min (228 atoms, 6 k-points, 9 steps) on 16 vCPUs, summing to 18 min.", "r²SCAN+rVV10 single point, 14 runs: from 12 s (76 atoms, 18 k-points) to 78 s (228 atoms, 6 k-points, cell with vacuum) on 16 vCPUs, summing to 10 min.", "r²SCAN+rVV10 single point with band energies, 6 runs: from 10 s (76 atoms, 12 k-points, bands at 1 k-point) to 2.1 min (228 atoms, 6 k-points, bands at 17 k-points, cell with vacuum) on 16 vCPUs, summing to 7.7 min.", "HSE06 single point with band energies (76 atoms, 8 k-points, bands at 1 k-point): 61 s on 32 vCPUs (Intel Xeon).", "HSE06 single point, 3 runs (cell with vacuum): from 49 s (76 atoms, 4 k-points) to 70 s (152 atoms, 2 k-points) on 16 vCPUs, summing to 3.1 min.", "Together these used 23 vCPU-hours.", "These runs were for 4 cuts of its faces together."]}}